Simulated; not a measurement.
{"property": "core-level binding energies and their shifts (XPS)", "surface": "bare α-Al₂O₃(0001)", "species": "C4F6 (hexafluorobutadiene), adsorbed whole. 1 of its C is bonded to 1 O of the surface; 1 of its C is bonded to 1 Al of the surface; 1 of its F is bonded to 1 Al of the surface. Within the slab 3 Al–O bonds formed.", "structure_from": "r²SCAN+rVV10 in our DFT code relaxed it, after a search with a learned potential. It's the lowest structure found in which the adsorbate stays whole, and its reactions, which may lead lower, weren't searched for. In that functional it lies at -1.46 eV from the clean slab and the free adsorbate.", "series": ["Core levels after adsorption of the fluorocarbons on bare α-Al₂O₃(0001), changing the carbon frame", "Core levels after adsorption of C4F6 on bare oxides, changing the oxide", "Core levels after adsorption of C4F6 on α-Al₂O₃(0001), changing how the surface is ended"], "slab": "The slab was cut from the bulk crystal, with 4 Al–O₃–Al layers, of which the lowest is held. Its back is bare and relaxed. Here its cell has 56 Al, 84 O, 6 F and 4 C in all, on 1.37 nm², which makes 0.73 of the added species per nm².", "definition": "A binding energy is the energy that takes one electron out of that atom's core shell, with the other electrons relaxed and the nuclei held, as in the main line of an X-ray photoelectron spectrum (XPS). It counts from the clean face's vacuum level, with the substrate's own lines held where they are on the clean face, as spectra are aligned in practice. A measured spectrum counts from the sample's Fermi level, and so lies several eV lower, so it's the distances between the lines here, the substrate's included, that compare with one. A shift is this line less the other, so that a positive one is a higher binding energy. Its initial-state part is the change in the depth of the shell's Kohn–Sham level without a hole, and its final-state part is the rest, which is negative where the hole is better screened. Satellites, multiplets and vibrations are left out.", "method": "Plane-wave PAW DFT in VASP 6.6.1, in r²SCAN, HSE06 and PBEsol, all on that one structure, with a cutoff of 450 eV, real-space projectors, Gaussian smearing of 0.05 eV, the Γ point, and the Coulomb kernel cut off across the vacuum. The PAW files are Al_GW, O, F and C. Each energy is the difference of two self-consistent total energies, with and without the hole (ΔSCF). The hole is spherical and has no spin, and the rest of the core is frozen. The runs have no spin. The electron leaves the slab. Our own classical correction turns the thin slab, with a hole in every cell, into a thick solid with one hole. It treats the hole as a charge in a layered dielectric (after Komsa and Pasquarello, Phys. Rev. Lett. 110, 095505, 2013), whose permittivity is the slab's own answer to a field in r²SCAN. With a hole the bands' fillings are held, with few or no empty bands, so VASP's warnings of too few bands and of their order are expected. The energy is minimised until a step gains under 3 meV, or for at most 16 steps (twice, if those still gain over 30), in PBEsol from the ground state's orbitals, and then in each other functional from the last one's. That aims at the state which grows out of the ground state, though where the hole pulls an empty level down, electrons can drift into it. Charges are Bader's, from critic2, and count the hole's own. They're only a rough guide to a shift, since a hole makes its atom's basin swell, and the border between two atoms of one element moves easily. So a species' gain of Bader electrons overstates what the hole draws from the slab, most of all where its atom is bonded to the surface. A bond here is a distance within about 0.4 Å of the sum of two covalent radii.", "scale": "The calculation gives only differences, so each functional is made to match one measured line of each element, which no shift depends on: F 1s at 694.31 eV in HF gas (as given by Beach, 1985); C 1s at 290.84 eV in CH4 gas (as given by Wang and Chong, 2025); O 1s at 539.9 eV in H2O gas (as given by Ozaki et al., 2016); Al 2p3/2 at 72.7 eV from the Fermi level in aluminium (as given by Preobrajenski et al., 2021), with HSE06 made to match r²SCAN on AlCl3 gas instead. ", "known_errors": "Our lab check was on OH, water and small molecules on oxides, half of them on TiO₂. r²SCAN missed 14 measured shifts between two lines of one element in one sample by 0.30 eV on average, or 11% of their mean size (HSE06 by 0.31 eV and PBEsol by 0.29 eV), and by 1.1 at most, and had the right sign in 14 of the 14 of 0.2 eV or more. It missed 4 distances between lines of unlike elements by 0.34 eV on average, or 0.16% (HSE06 by 0.26 eV and PBEsol by 0.53 eV), and by 0.5 at most. That met our own marks. It had no case like this one, with such a species on this sort of substrate, so these values' errors may be larger. The scale of Al is set in a metallic crystal, and carries over to other materials less well. On such scales r²SCAN's binding energies of gases were off from measurements by -0.1 to +0.1 eV for Sn, -1.2 to -0.3 eV for Ti, -1.1 to -0.3 eV for Cr, +0.3 to +0.4 eV for Fe and +0.2 to +0.9 eV for Co (at most 0.3%), and no other element was tested. A distance between such a line and another element's has that error too, and shifts between like compounds should be surer. On the molecules by which we chose the PAW files, r²SCAN's shifts differed on average from those of all-electron PySCF, whose whole core relaxes, by 0.03 eV for F (3%; 8 molecules; 0.01 eV in the final-state part alone), 0.05 eV for C (1%; 10 molecules; 0.03 eV in the final-state part alone), 0.03 eV for O (2%; 8 molecules; 0.05 eV in the final-state part alone) and 0.15 eV for Al (6%; 6 molecules; 0.09 eV in the final-state part alone). In tests on a few insulators and semiconductors, a line moved by 0.03 eV on average and 0.16 at most with the holes twice as far apart, at the same coverage (21 holes, in PBEsol); by 0.03 eV on average and 0.10 at most with a thicker slab (9 holes, in PBEsol); by 0.01 eV on average and 0.08 at most with a finer k-mesh (15 holes, in PBEsol); by 0.03 eV on average and 0.13 at most with a cutoff of 600 eV and exact projectors (9 holes, in r²SCAN). Between our thin slabs of one compound, the distance of the substrate's own lines from each other varies by up to about 0.4 eV (0.7 in SrTiO₃). No shift of a surface species from a free molecule was checked against measurements, and such a one also has the error of the face's vacuum level. The lines are for this coverage, and include the field of the species in the other cells. In three PBEsol tests outside metals, a quarter of the coverage moved a line by 0.14 to 0.37 eV, or 14 to 27% of the species' change to the vacuum level. A line also depends on its structure: bonds 0.02 Å shorter moved one molecule's Hf 4f by 0.22 eV.", "not_calculated": "The lines of 1 further sort of atom in or beside the species.", "substrate": {"about": "Its own lines are of a hole on one atom near the clean slab's middle, which is only 3 Å under its outermost atoms, moved by their initial-state shifts to the mean of that element's atoms there.", "binding_energy_eV": {"Al 2p3/2": {"r²SCAN": 78.69, "HSE06": 78.57, "PBEsol": 78.47}, "O 1s": {"r²SCAN": 535.34, "HSE06": 535.24, "PBEsol": 535.46}}, "electronic_permittivity_in_the_slab's_middle_in_r²SCAN": 3.2, "change_of_the_vacuum_level_from_the_clean_face's_in_r²SCAN_eV": 0.85}, "lines": [{"line": "F 1s", "atom": "F1", "which_is": "F in C4F6, bonded to C, and to Al of the surface", "atoms_like_it_with_itself": 1, "bond_lengths_ang": {"C": [1.44], "surface Al": [1.92]}, "height_over_the_clean_face's_outermost_heavy_atom_ang": 2.0, "binding_energy_eV": {"r²SCAN": 693.32, "HSE06": 693.37, "PBEsol": 693.28}, "shifts": [{"from": "free C4F6's F bonded to C (the one at 693.71 eV in r²SCAN, 1.35 Å from its heavy neighbour)", "eV": {"r²SCAN": -0.39, "HSE06": -0.4, "PBEsol": -0.42}, "initial-state_part_in_r²SCAN_eV": 1.02, "final-state_part_in_r²SCAN_eV": -1.41}], "in_r²SCAN": {"bader_charge_without_and_with_the_hole_e": [-0.69, 0.0], "species'_gain_of_bader_electrons_with_the_hole": 0.19, "correction_for_the_hole's_images_already_included_eV": 2.43}}, {"line": "C 1s", "atom": "C2", "which_is": "C in C4F6, bonded to 2 F and C, and to O of the surface", "atoms_like_it_with_itself": 1, "bond_lengths_ang": {"F": [1.33, 1.36], "C": [1.51], "surface O": [1.41]}, "height_over_the_clean_face's_outermost_heavy_atom_ang": 1.5, "binding_energy_eV": {"r²SCAN": 296.72, "HSE06": 296.94, "PBEsol": 296.5}, "shifts": [{"from": "free C4F6's C bonded to 2 F and C", "eV": {"r²SCAN": 0.62, "HSE06": 0.68, "PBEsol": 0.53}, "initial-state_part_in_r²SCAN_eV": 1.21, "final-state_part_in_r²SCAN_eV": -0.59}], "in_r²SCAN": {"bader_charge_without_and_with_the_hole_e": [1.85, 0.73], "species'_gain_of_bader_electrons_with_the_hole": 0.64, "correction_for_the_hole's_images_already_included_eV": 2.39}}, {"line": "C 1s", "atom": "C3", "which_is": "C in C4F6, bonded to 2 F and C, and to Al of the surface", "atoms_like_it_with_itself": 1, "bond_lengths_ang": {"F": [1.38, 1.38], "C": [1.5], "surface Al": [2.06]}, "height_over_the_clean_face's_outermost_heavy_atom_ang": 2.4, "binding_energy_eV": {"r²SCAN": 293.01, "HSE06": 293.16, "PBEsol": 293.03}, "shifts": [{"from": "free C4F6's C bonded to 2 F and C", "eV": {"r²SCAN": -3.08, "HSE06": -3.11, "PBEsol": -2.94}, "initial-state_part_in_r²SCAN_eV": -2.31, "final-state_part_in_r²SCAN_eV": -0.77}], "in_r²SCAN": {"bader_charge_without_and_with_the_hole_e": [0.78, 0.13], "species'_gain_of_bader_electrons_with_the_hole": 0.2, "correction_for_the_hole's_images_already_included_eV": 2.5}}, {"line": "F 1s", "atom": "F4", "which_is": "F in C4F6, bonded to C", "atoms_like_it_with_itself": 2, "bond_lengths_ang": {"C": [1.38]}, "height_over_the_clean_face's_outermost_heavy_atom_ang": 3.4, "binding_energy_eV": {"r²SCAN": 691.08, "HSE06": 691.06, "PBEsol": 691.14}, "shifts": [{"from": "free C4F6's F bonded to C (the mean of 2 such atoms, at 694.78 eV in r²SCAN)", "eV": {"r²SCAN": -3.69, "HSE06": -3.77, "PBEsol": -3.62}, "initial-state_part_in_r²SCAN_eV": -2.69, "final-state_part_in_r²SCAN_eV": -1.0}], "in_r²SCAN": {"bader_charge_without_and_with_the_hole_e": [-0.67, 0.06], "species'_gain_of_bader_electrons_with_the_hole": 0.16, "correction_for_the_hole's_images_already_included_eV": 2.61}}, {"line": "F 1s", "atom": "F5", "which_is": "F in C4F6, bonded to C", "atoms_like_it_with_itself": 3, "bond_lengths_ang": {"C": [1.33]}, "height_over_the_clean_face's_outermost_heavy_atom_ang": 2.0, "binding_energy_eV": {"r²SCAN": 692.3, "HSE06": 692.27, "PBEsol": 692.28}, "shifts": [{"from": "free C4F6's F bonded to C (the mean of 3 such atoms, at 694.42 eV in r²SCAN, which lie from 693.71 to 694.79)", "eV": {"r²SCAN": -2.12, "HSE06": -2.2, "PBEsol": -2.13}, "initial-state_part_in_r²SCAN_eV": -1.15, "final-state_part_in_r²SCAN_eV": -0.97}], "in_r²SCAN": {"bader_charge_without_and_with_the_hole_e": [-0.66, 0.06], "species'_gain_of_bader_electrons_with_the_hole": 0.22, "range_of_the_like_atoms'_initial-state_shifts_from_this_one_eV": [-0.18, 0.23], "correction_for_the_hole's_images_already_included_eV": 2.42}}, {"line": "C 1s", "atom": "C6", "which_is": "C in C4F6, bonded to 2 C and F", "atoms_like_it_with_itself": 2, "bond_lengths_ang": {"C": [1.34, 1.51], "F": [1.44]}, "height_over_the_clean_face's_outermost_heavy_atom_ang": 2.1, "binding_energy_eV": {"r²SCAN": 292.13, "HSE06": 292.34, "PBEsol": 292.11}, "shifts": [{"from": "free C4F6's C bonded to 2 C and F", "eV": {"r²SCAN": -2.04, "HSE06": -1.99, "PBEsol": -1.99}, "initial-state_part_in_r²SCAN_eV": -0.5, "final-state_part_in_r²SCAN_eV": -1.54}], "in_r²SCAN": {"bader_charge_without_and_with_the_hole_e": [-0.55], "species'_gain_of_bader_electrons_with_the_hole": 0.24, "range_of_the_like_atoms'_initial-state_shifts_from_this_one_eV": [0.0, 0.12], "correction_for_the_hole's_images_already_included_eV": 2.45}}, {"line": "O 1s", "atom": "O7", "which_is": "surface O bonded to 2 Al, and to C of the species", "atoms_like_it_with_itself": 1, "bond_lengths_ang": {"Al": [1.88, 1.98], "species C": [1.41]}, "height_over_the_clean_face's_outermost_heavy_atom_ang": 0.1, "binding_energy_eV": {"r²SCAN": 537.91, "HSE06": 537.89, "PBEsol": 537.94}, "shifts": [{"from": "the substrate's own line", "eV": {"r²SCAN": 2.57, "HSE06": 2.65, "PBEsol": 2.48}, "initial-state_part_in_r²SCAN_eV": 2.26, "final-state_part_in_r²SCAN_eV": 0.31}], "in_r²SCAN": {"bader_charge_without_and_with_the_hole_e": [-1.41, -0.83], "correction_for_the_hole's_images_already_included_eV": 2.26}}, {"line": "Al 2p3/2", "atom": "Al8", "which_is": "surface Al bonded to 3 O, and to F of the species", "atoms_like_it_with_itself": 1, "bond_lengths_ang": {"O": [1.7, 1.71, 1.71], "species F": [1.92]}, "height_over_the_clean_face's_outermost_heavy_atom_ang": 0.2, "binding_energy_eV": {"r²SCAN": 79.02, "HSE06": 78.98, "PBEsol": 78.88}, "shifts": [{"from": "the substrate's own line", "eV": {"HSE06": 0.41, "PBEsol": 0.41}, "initial-state_part_in_r²SCAN_eV": -0.12, "final-state_part_in_r²SCAN_eV": 0.44}], "in_r²SCAN": {"bader_charge_without_and_with_the_hole_e": [2.48, 2.96], "correction_for_the_hole's_images_already_included_eV": 2.21}}, {"line": "Al 2p3/2", "atom": "Al9", "which_is": "surface Al bonded to 3 O, and to C of the species", "atoms_like_it_with_itself": 1, "bond_lengths_ang": {"O": [1.74, 1.75, 1.76], "species C": [2.06]}, "height_over_the_clean_face's_outermost_heavy_atom_ang": 0.4, "binding_energy_eV": {"r²SCAN": 77.63, "HSE06": 77.57, "PBEsol": 77.55}, "shifts": [{"from": "the substrate's own line", "eV": {"r²SCAN": -1.06, "HSE06": -1.01, "PBEsol": -0.93}, "initial-state_part_in_r²SCAN_eV": -1.24, "final-state_part_in_r²SCAN_eV": 0.18}], "in_r²SCAN": {"bader_charge_without_and_with_the_hole_e": [2.44, 2.8], "correction_for_the_hole's_images_already_included_eV": 2.27}}, {"line": "O 1s", "atom": "O10", "which_is": "surface O bonded to 5 Al", "atoms_like_it_with_itself": 3, "bond_lengths_ang": {"Al": [1.86, 1.88, 2.01, 2.18, 2.19]}, "height_over_the_clean_face's_outermost_heavy_atom_ang": -2.2, "binding_energy_eV": {"r²SCAN": 535.82, "HSE06": 535.72, "PBEsol": 535.93}, "shifts": [{"from": "the substrate's own line", "eV": {"r²SCAN": 0.48, "HSE06": 0.48, "PBEsol": 0.46}, "initial-state_part_in_r²SCAN_eV": 0.53, "final-state_part_in_r²SCAN_eV": -0.05}], "in_r²SCAN": {"bader_charge_without_and_with_the_hole_e": [-1.69, -0.99], "range_of_the_like_atoms'_initial-state_shifts_from_this_one_eV": [-0.15, 0.23], "correction_for_the_hole's_images_already_included_eV": 2.07}}], "agreement_of_the_functionals": {"shifts_whose_sign_they_agree_on": 10, "shifts_whose_sign_they_disagree_on": 0, "their_mean_span": "0.10 eV, or 6% of the shifts' mean size"}, "clean_face's_top_atoms'_binding_energies_in_r²SCAN_eV": ["Al bonded to 3 O, 0.0 Å deep: 79.04", "O bonded to 3 Al, 0.1 Å deep: 535.48", "Al bonded to 6 O, 1.0 Å deep: 78.19", "Al bonded to 6 O, 1.3 Å deep: 78.65"], "structure": {"about": "In Å, with z along the outward normal. The atoms with lines are numbered, and the rest of the species and the slab's nearest atoms follow.", "cell_ang": [[12.576, 0.0, 0.0], [-6.288, 10.891, 0.0], [0.0, 0.0, 21.0]], "atoms": ["F1 0.00 0.00 0.00", "C2 0.38 -2.32 -0.49", "C3 3.56 -1.21 0.37", "F4 4.32 -0.67 1.38", "F5 1.09 -3.36 -0.04", "C6 0.99 -1.05 0.05", "O7 0.26 -2.44 -1.88", "Al8 -0.32 0.65 -1.78", "Al9 4.14 -0.93 -1.59", "O10 1.74 -3.04 -4.20", "F -0.86 -2.41 0.05", "C 2.19 -0.62 0.46", "F 2.25 0.68 0.77", "F 3.51 -2.57 0.60", "O -0.59 2.28 -2.15", "O 1.20 0.05 -2.30", "O -1.61 -0.41 -2.18", "O 3.88 0.68 -2.20", "O 5.68 -1.49 -2.18", "O 2.86 -1.93 -2.26", "Al 0.59 -4.02 -5.29", "Al 1.58 -1.33 -3.44", "Al 0.57 -4.10 -2.70", "Al -1.28 -1.92 -3.02", "Al 3.28 -3.49 -2.99", "Al 3.34 -3.52 -5.62", "O -0.79 -3.44 -4.10", "O 2.14 -4.62 -2.22", "O 3.57 -4.95 -4.33", "O 4.36 -2.56 -4.34", "O 0.79 -5.56 -4.24", "O 1.99 -4.48 -6.49", "O -2.38 -3.04 -2.16", "O -0.10 -1.02 -4.30", "O 0.28 -2.57 -6.49", "O -0.72 -5.11 -2.16", "O 3.05 -1.91 -6.50", "O 2.67 -0.26 -4.40"]}, "run_times": ["the ground state of a slab in VASP, in PBEsol and then r²SCAN and then HSE06, with its answer to a field (150 atoms): 2,094 s on 16 vCPUs (AMD EPYC).", "a core hole of a slab in VASP, in PBEsol and then r²SCAN and then HSE06, 10 runs (150 atoms): 1,172 to 1,900 s each on 16 vCPUs (AMD EPYC, Intel Xeon)."]}